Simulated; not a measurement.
{"formula": "ZnScCrS4", "space_group": "Imma", "property": "surface energy and band edges", "of": {"face": "(0 0 1)", "terminations": ["Zn, with 2 S at 1.12 Å beneath it as cut", "Cr2S4, with Zn at 1.31 Å beneath it as cut"]}, "method": {"name": "r²SCAN on a slab", "program": "dft"}, "notes": ["The cut breaks 3.8 Cr–S (2.43 Å), 3.8 Sc–S (2.57 Å) and 3.8 Zn–S (2.37 Å) bonds per nm², for the two new faces together.", "The slab's two sides differ, so its energy and stress are their means, and any pair of numbers is in the order of the terminations.", "The slab is bare and stoichiometric. A learned potential (PET-OMat) chose its cut.", "The remaining notes are on the crystal's structure and ground state.", "r²SCAN can choose the wrong magnetic order, or give one to a crystal that really has none."], "caution": "Some of these results are doubtful; see the notes after them.", "structure": {"cell": {"a": 7.238, "b": 7.263, "c": 10.244}, "sites": [["Zn", "4e", 0, 0.25, 0.6281], ["Sc", "4c", 0.25, 0.25, 0.25], ["Cr", "4a", 0, 0, 0], ["S", "8h", 0, 0.0058, 0.237], ["S", "8i", 0.2279, 0.25, 0.9999]], "relaxed_in": "r²SCAN", "starting_structure": "a calculated one from the Alexandria database", "slab": {"atoms": 84, "thickness_A": 30.7, "surface_cell": {"a": 7.24, "b": 7.26, "gamma": 90.0}}}, "values": {"mean_surface_energy_J_per_m2": null, "ionisation_energy_eV": null, "electron_affinity_eV": null}, "ground_state": {"method": "r²SCAN", "program": "dft", "energy_above_hull_meV_per_atom": 30, "magnetic_order": "antiferromagnetic"}, "notes_on_the_results": {"notes": ["As cut, the slab has an electric field inside, from a polar cut or from charge that passes between its sides, and it wasn't relaxed. Another termination of this face needn't have one. Such a field tilts a slab's levels, and makes its energy depend on its thickness. So its figures are unreliable, and none is given as a value.", "The remaining notes are on the crystal's structure and ground state.", "Without a U, the gap in r²SCAN of a compound with moments on an open d shell can be several times too narrow."], "on_the_method": {"known_error": "None applies, since it gives no value."}}, "run_times": {"this_property": ["The learned potential PET-OMat, first guess at the structure, which DFT may not use (28 atoms): 11 s on 4 vCPUs (Intel Xeon).", "The learned potential PET-OMat, screening and relaxations of candidate slabs, 4 runs: from 62 s (at most 96 atoms, 1 face) to 4.0 min (at most 200 atoms, 5 faces) on 16 vCPUs (AMD EPYC), summing to 8.8 min.", "r²SCAN relaxation in a fixed cell, 8 runs (spin-polarised, cell with vacuum): from 52 s (56 atoms, 4 k-points, 7 steps) to 7.8 min (84 atoms, 25 k-points, 4 steps) on 16 vCPUs, summing to 23 min.", "r²SCAN single point, 17 runs (spin-polarised): from 9 s (28 atoms, 3×3×3 k-mesh) to 20 min (84 atoms, 64 k-points, cell with vacuum) on 16 vCPUs, summing to 57 min.", "r²SCAN single point (28 atoms, 20 k-points, spin-polarised): 68 s on 4 vCPUs (Intel Xeon).", "r²SCAN single point with band energies (84 atoms, 4 k-points, bands at 14 k-points, spin-polarised, cell with vacuum): 6.9 min on 16 vCPUs (Intel Xeon).", "r²SCAN single point with band energies (28 atoms, 18 k-points, bands at 1 k-point, spin-polarised): 26 s on 4 vCPUs (Intel Xeon).", "HSE06 single point with band energies (28 atoms, 18 k-points, bands at 2 k-points, spin-polarised): 45 s on 16 vCPUs (AMD EPYC).", "HSE06 single point, 3 runs (56 atoms, spin-polarised, cell with vacuum): from 5.8 min (6 k-points) to 8.1 min (9 k-points) on 16 vCPUs, summing to 20 min.", "Together these used 31 vCPU-hours.", "These runs were for 5 cuts of its faces together."]}}